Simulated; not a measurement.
{"material": "amorphous Al₀.₇Si₀.₃O₁.₂N₀.₃ on monolayer WSe₂", "family": "amorphous insulators on monolayer channels", "design": {"channel": "WSe2", "host": "Al", "guest": "Si", "share": 0.3, "nitrogen": 0.2}, "what": "one cell of amorphous Al₀.₇Si₀.₃O₁.₂N₀.₃", "formula": "Al35N15O60Si15", "method": "Quenched from the melt with the learned potential PET-MAD, which also gave the vibrations, and relaxed with its cell in r²SCAN (our DFT code). The gap with vibrations is from one snapshot, so its difference from the gap at rest is noisy. A gap is at Γ. It passes over one filled level for every 20 anions, and up to as many empty ones that are spread over fewer than ten atoms. Our DFT code is version 0.2.0, and VASP is version 6.6.1, in our patched build r10. PET-MAD gives forces in two ways, as the gradient of its energy and by a quicker direct prediction, which needn't agree with it. This cell was quenched with the gradient, and the glasses in the method's own check against measurements with the direct forces. The optical permittivity is from r²SCAN in VASP.", "check_against_measurements": {"summary": "This method failed its check, against 20 barriers for holes by photoemission on MoS₂ and WS₂ of one or more layers. A change of insulator was 1.31 eV off (root mean square), where 0.5 was allowed and predicting no change gives 1.28. The values were 1.0 eV off, and the worst, one each of TiO₂ and ZnO, 2.5 eV. Three changes of channel on silica were 0.95 eV off, against 0.57. Six conduction edges by internal photoemission were from 0.4 eV too low to 1.4 eV too high. These figures are from before hydrogen was tethered to the anions in the melt. The channel's gap, which the barrier for electrons subtracts, is unchecked, as are the density, the permittivity and the bonds.", "properties": {}}, "caveats": ["By our own rule, a cell is partly crystallised if its cations' strongest Bragg peak is over half a perfect crystal's. Glassy ones have 0.15 to 0.4 of it, and some lie between.", "The hybrid's gaps of these glasses can miss those of real films by about 2 eV either way. Silica's is 9.9 eV against a measured 8.9 (Afanas'ev and Stesmans, 2000)."], "quench_ps": 13.8, "partly_crystallised": false, "density_g_cm3": 2.515, "optical_permittivity_zz": 2.574, "gap_ev": {"r2scan": 3.659, "hse06": 4.562, "dielectric_dependent_pbe0": 6.535, "dielectric_dependent_pbe0_with_vibrations": 6.519}, "cations": {"Al": {"anions_around": 4.286, "median_bond_angstrom": 1.817}, "Si": {"anions_around": 4.0, "median_bond_angstrom": 1.658}}, "largest_force_left_ev_angstrom": 0.04, "structure_from_learned_potential": {"lattice_angstrom": [[11.879, 0.0, 0.0], [0.0, 11.879, 0.0], [0.0, 0.0, 11.879]], "sites_fractional": [["O", 0.7885, 0.1988, 0.4533], ["O", 0.076, 0.4777, 0.6955], ["O", 0.8688, 0.3963, 0.3517], ["O", 0.2955, 0.3161, 0.5021], ["Al", 0.2591, 0.6103, 0.947], ["Si", 0.7835, 0.4052, 0.2408], ["Al", 0.3744, 0.4026, 0.5907], ["Al", 0.7939, 0.2659, 0.5975], ["O", 0.2587, 0.1806, 0.3046], ["O", 0.0825, 0.9783, 0.3444], ["Si", 0.6457, 0.6137, 0.743], ["Si", 0.7395, 0.8368, 0.0092], ["Si", 0.8083, 0.6788, 0.1671], ["O", 0.7247, 0.5804, 0.6345], ["O", 0.14, 0.7479, 0.3462], ["O", 0.6774, 0.3509, 0.6444], ["O", 0.7266, 0.9588, 0.3666], ["Al", 0.5331, 0.4572, 0.3613], ["Al", 0.1867, 0.8795, 0.3838], ["Al", 0.5556, 0.2465, 0.2583], ["O", 0.2575, 0.5775, 0.2763], ["Al", 0.6815, 0.285, 0.78], ["Al", 0.0159, 0.4801, 0.8523], ["Al", 0.9806, 0.4997, 0.1083], ["N", 0.8871, 0.0658, 0.249], ["Al", 0.6107, 0.4756, 0.5838], ["Al", 0.8334, 0.5957, 0.9257], ["Al", 0.5455, 0.6861, 0.2411], ["N", 0.2569, 0.8913, 0.7644], ["O", 0.5025, 0.9332, 0.5192], ["O", 0.5804, 0.0878, 0.9817], ["N", 0.7824, 0.9009, 0.8783], ["O", 0.8255, 0.3078, 0.151], ["Al", 0.9197, 0.1623, 0.1196], ["O", 0.1571, 0.4903, 0.9267], ["Si", 0.1755, 0.375, 0.0079], ["O", 0.8715, 0.7761, 0.2422], ["O", 0.3278, 0.1456, 0.1118], ["Al", 0.5671, 0.2385, 0.9631], ["Si", 0.4006, 0.6125, 0.7128], ["O", 0.4195, 0.2812, 0.9387], ["N", 0.8182, 0.7142, 0.027], ["O", 0.5564, 0.9452, 0.7523], ["Al", 0.612, 0.8823, 0.4238], ["Al", 0.8263, 0.3285, 0.9966], ["Al", 0.1625, 0.8698, 0.8922], ["Al", 0.3634, 0.2345, 0.3959], ["O", 0.3515, 0.6196, 0.8353], ["Si", 0.3806, 0.2685, 0.0722], ["O", 0.03, 0.6309, 0.0815], ["O", 0.5367, 0.8125, 0.3215], ["O", 0.6488, 0.7786, 0.5238], ["O", 0.4057, 0.7347, 0.1779], ["O", 0.0646, 0.3728, 0.0903], ["O", 0.952, 0.0451, 0.7886], ["O", 0.8566, 0.6376, 0.4431], ["N", 0.4793, 0.554, 0.2589], ["O", 0.3298, 0.5678, 0.0648], ["Al", 0.5269, 0.0625, 0.8381], ["O", 0.1474, 0.5615, 0.4737], ["Al", 0.0221, 0.7155, 0.9655], ["Al", 0.4216, 0.8658, 0.242], ["Si", 0.032, 0.3469, 0.6595], ["O", 0.5683, 0.1991, 0.8039], ["O", 0.3135, 0.531, 0.6352], ["O", 0.6085, 0.8159, 0.9662], ["O", 0.452, 0.3348, 0.3237], ["Al", 0.645, 0.8564, 0.8319], ["O", 0.6788, 0.6861, 0.2004], ["O", 0.0438, 0.5439, 0.2898], ["O", 0.3459, 0.296, 0.697], ["N", 0.8895, 0.1905, 0.9759], ["N", 0.9241, 0.3369, 0.5715], ["O", 0.6379, 0.5403, 0.4456], ["Al", 0.3676, 0.0721, 0.2416], ["O", 0.8, 0.2072, 0.7364], ["N", 0.8404, 0.5346, 0.2001], ["O", 0.1998, 0.2808, 0.9104], ["Al", 0.3168, 0.2349, 0.8329], ["Al", 0.1637, 0.5735, 0.6143], ["O", 0.1317, 0.269, 0.6127], ["O", 0.1949, 0.0133, 0.9225], ["Al", 0.5354, 0.8314, 0.6308], ["O", 0.9658, 0.6256, 0.852], ["O", 0.6593, 0.1375, 0.2275], ["N", 0.2718, 0.348, 0.1116], ["O", 0.7069, 0.581, 0.8554], ["Si", 0.2631, 0.0245, 0.8061], ["Al", 0.1987, 0.2254, 0.1798], ["Al", 0.9222, 0.1834, 0.8289], ["O", 0.4774, 0.9822, 0.1672], ["Si", 0.9153, 0.9379, 0.8597], ["Al", 0.3601, 0.9793, 0.4772], ["Al", 0.7592, 0.1032, 0.3362], ["Al", 0.8196, 0.9134, 0.2396], ["O", 0.4029, 0.7455, 0.6527], ["O", 0.6875, 0.3234, 0.9278], ["N", 0.3213, 0.9465, 0.3233], ["Si", 0.259, 0.2153, 0.6075], ["Al", 0.9117, 0.5493, 0.3471], ["O", 0.5157, 0.2688, 0.1112], ["N", 0.0114, 0.8616, 0.918], ["Al", 0.6127, 0.0255, 0.1193], ["N", 0.5263, 0.5471, 0.7009], ["N", 0.7315, 0.9294, 0.1169], ["O", 0.1788, 0.7066, 0.6668], ["O", 0.0231, 0.1954, 0.3824], ["O", 0.4686, 0.1367, 0.3347], ["Al", 0.7268, 0.649, 0.5], ["Si", 0.2593, 0.8134, 0.6464], ["O", 0.3826, 0.0882, 0.8418], ["O", 0.6188, 0.7494, 0.7347], ["O", 0.994, 0.3169, 0.7909], ["Si", 0.1483, 0.6135, 0.3475], ["O", 0.0672, 0.1497, 0.1754], ["O", 0.3283, 0.1224, 0.5241], ["Al", 0.9231, 0.2834, 0.4318], ["Si", 0.0235, 0.0879, 0.3003], ["Si", 0.3609, 0.5965, 0.1924], ["O", 0.4962, 0.4128, 0.5139], ["N", 0.8976, 0.4597, 0.9671], ["O", 0.2287, 0.1315, 0.7245], ["O", 0.1774, 0.7318, 0.9457], ["O", 0.6555, 0.3725, 0.2805], ["N", 0.2527, 0.8826, 0.5266]]}, "structure_after_r2scan": {"lattice_angstrom": [[11.99, 0.014, 0.178], [0.014, 11.78, -0.039], [0.178, -0.039, 11.856]], "sites_fractional": [["O", 0.791, 0.2007, 0.453], ["O", 0.0822, 0.4731, 0.6949], ["O", 0.8645, 0.3998, 0.3525], ["O", 0.2951, 0.3184, 0.5069], ["Al", 0.2563, 0.6104, 0.9514], ["Si", 0.7832, 0.4059, 0.2417], ["Al", 0.3772, 0.4008, 0.5936], ["Al", 0.7977, 0.2663, 0.5972], ["O", 0.2594, 0.1801, 0.3082], ["O", 0.0831, 0.9803, 0.3451], ["Si", 0.6444, 0.6133, 0.7421], ["Si", 0.7411, 0.8368, 0.0045], ["Si", 0.809, 0.6788, 0.1616], ["O", 0.7222, 0.5801, 0.6304], ["O", 0.1356, 0.7497, 0.3566], ["O", 0.68, 0.3509, 0.6443], ["O", 0.7234, 0.9616, 0.3636], ["Al", 0.5314, 0.4591, 0.3619], ["Al", 0.186, 0.8818, 0.3886], ["Al", 0.5539, 0.2479, 0.2581], ["O", 0.2561, 0.5851, 0.2741], ["Al", 0.6823, 0.2855, 0.7801], ["Al", 0.0186, 0.4759, 0.8505], ["Al", 0.9721, 0.4955, 0.0981], ["N", 0.8876, 0.0667, 0.2468], ["Al", 0.611, 0.4739, 0.5831], ["Al", 0.8336, 0.5937, 0.9186], ["Al", 0.5468, 0.6852, 0.2377], ["N", 0.2589, 0.8893, 0.7691], ["O", 0.4998, 0.9346, 0.5203], ["O", 0.5797, 0.089, 0.9817], ["N", 0.7849, 0.8982, 0.8713], ["O", 0.8277, 0.3075, 0.1512], ["Al", 0.924, 0.165, 0.1178], ["O", 0.1562, 0.4893, 0.9297], ["Si", 0.1724, 0.3731, 0.0113], ["O", 0.8679, 0.7772, 0.2373], ["O", 0.3295, 0.1442, 0.1139], ["Al", 0.5649, 0.2411, 0.9638], ["Si", 0.4018, 0.6133, 0.7159], ["O", 0.418, 0.2834, 0.9404], ["N", 0.8218, 0.7146, 0.0208], ["O", 0.5585, 0.9471, 0.752], ["Al", 0.6096, 0.8843, 0.4227], ["Al", 0.824, 0.3244, 0.9948], ["Al", 0.1609, 0.8687, 0.8959], ["Al", 0.3617, 0.2363, 0.3976], ["O", 0.3492, 0.6224, 0.8382], ["Si", 0.378, 0.2701, 0.0746], ["O", 0.0219, 0.629, 0.0825], ["O", 0.5385, 0.8125, 0.32], ["O", 0.6458, 0.7818, 0.5232], ["O", 0.411, 0.7355, 0.1744], ["O", 0.0578, 0.371, 0.0895], ["O", 0.9545, 0.0429, 0.7806], ["O", 0.851, 0.6434, 0.4385], ["N", 0.4774, 0.5545, 0.2591], ["O", 0.3306, 0.5674, 0.0649], ["Al", 0.5262, 0.064, 0.84], ["O", 0.1597, 0.5589, 0.4769], ["Al", 0.0161, 0.7146, 0.9662], ["Al", 0.4245, 0.8656, 0.2425], ["Si", 0.0339, 0.3437, 0.6569], ["O", 0.568, 0.2014, 0.8047], ["O", 0.3177, 0.5308, 0.639], ["O", 0.6121, 0.8157, 0.9638], ["O", 0.4503, 0.3371, 0.3254], ["Al", 0.6475, 0.8577, 0.8287], ["O", 0.6787, 0.6814, 0.1917], ["O", 0.0455, 0.545, 0.3012], ["O", 0.3454, 0.2956, 0.6995], ["N", 0.8901, 0.1864, 0.9745], ["N", 0.9276, 0.3379, 0.5707], ["O", 0.6337, 0.543, 0.4446], ["Al", 0.3688, 0.072, 0.2438], ["O", 0.8018, 0.2078, 0.7365], ["N", 0.8413, 0.5348, 0.1981], ["O", 0.1992, 0.2787, 0.913], ["Al", 0.3177, 0.2349, 0.8358], ["Al", 0.1707, 0.5717, 0.6172], ["O", 0.1304, 0.2586, 0.613], ["O", 0.1943, 0.0121, 0.929], ["Al", 0.5344, 0.8327, 0.632], ["O", 0.9691, 0.6225, 0.8498], ["O", 0.6597, 0.1401, 0.2264], ["N", 0.2655, 0.3464, 0.1141], ["O", 0.709, 0.5803, 0.8507], ["Si", 0.2644, 0.0232, 0.8118], ["Al", 0.2003, 0.2197, 0.1834], ["Al", 0.9225, 0.181, 0.8261], ["O", 0.4805, 0.983, 0.1684], ["Si", 0.917, 0.9365, 0.8544], ["Al", 0.3598, 0.9782, 0.4786], ["Al", 0.7583, 0.1071, 0.3346], ["Al", 0.8173, 0.9155, 0.2351], ["O", 0.4042, 0.7452, 0.6533], ["O", 0.6874, 0.3225, 0.929], ["N", 0.3219, 0.9452, 0.3253], ["Si", 0.2596, 0.2137, 0.6113], ["Al", 0.9101, 0.5543, 0.3432], ["O", 0.5116, 0.2714, 0.1123], ["N", 0.01, 0.8612, 0.9153], ["Al", 0.6146, 0.0267, 0.1179], ["N", 0.5263, 0.5458, 0.704], ["N", 0.7336, 0.931, 0.1123], ["O", 0.1797, 0.7058, 0.6713], ["O", 0.0228, 0.1996, 0.3752], ["O", 0.4674, 0.1378, 0.3345], ["Al", 0.7222, 0.6513, 0.4977], ["Si", 0.2592, 0.8133, 0.6491], ["O", 0.3827, 0.0874, 0.8457], ["O", 0.6174, 0.7495, 0.7337], ["O", 0.9942, 0.3152, 0.7893], ["Si", 0.1488, 0.6146, 0.3534], ["O", 0.07, 0.146, 0.1717], ["O", 0.3297, 0.1228, 0.5253], ["Al", 0.9244, 0.2882, 0.4289], ["Si", 0.0221, 0.087, 0.2977], ["Si", 0.3627, 0.5981, 0.1919], ["O", 0.4994, 0.408, 0.5159], ["N", 0.895, 0.4566, 0.962], ["O", 0.232, 0.13, 0.7298], ["O", 0.1727, 0.7314, 0.952], ["O", 0.6548, 0.3738, 0.2803], ["N", 0.2515, 0.8837, 0.5303]]}, "run_times": ["r²SCAN and HSE06 on the channel in our DFT code, 2 runs (3 to 12 atoms): 24 to 45 s each on 16 vCPUs (AMD EPYC, Intel Xeon).", "melt and quench of the film with PET-MAD, 16 runs (162 atoms): 1,344 to 4,142 s each on 4 vCPUs (AMD EPYC, Intel Xeon).", "relaxation of the sheet on the film with PET-MAD and D3, 16 runs (198 atoms): 381 to 976 s each on 4 vCPUs (AMD EPYC).", "r²SCAN+rVV10 relaxation of the stack in our DFT code, 16 runs (198 atoms): 73 to 324 s each on 16 vCPUs (AMD EPYC, Intel Xeon).", "melt, quench and vibrations of the glass with PET-MAD, on its energy's gradient, 6 runs (125 atoms): 3,963 to 4,292 s each on 4 vCPUs (AMD EPYC).", "r²SCAN relaxation of the glass in our DFT code, 6 runs (125 atoms): 87 to 322 s each on 16 vCPUs (AMD EPYC).", "levels of the glass in our DFT code, once with HSE06 and twice with dielectric-dependent PBE0, 6 runs (125 atoms): 143 to 251 s each on 16 vCPUs (AMD EPYC, Intel Xeon)."]}